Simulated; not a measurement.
{"formula": "Co3Al", "space_group": "Pm-3m", "property": "optical response and colour of a metal", "method": {"name": "r²SCAN", "program": "dft", "known_error": "In our tests on 21 metals, its reflectance near 633 nm missed the measured one by 4 percentage points in the median, but by 19 to 28 in copper, TiN and AuAl₂, and in an earlier test by 38 in VN."}, "notes": ["The spectrum is that of independent particles, without local fields or spin–orbit coupling. The free electrons' damping isn't calculated, but taken as 0.1 eV. The transitions between bands are smeared by 0.1 eV, and their lifetimes, which would smooth peaks and dips, are left out.", "A reflectance is a flat surface's at normal incidence, and the colour is that of its mirror reflection in daylight. They and ε are means over polarisations. The film is free-standing and has that mean ε, and the sunlight is AM1.5G. The sphere is far smaller than the wavelength, and a value for a range is a mean over photon energy. The dip is the lowest clear local minimum from 390 to 750 nm, and its place is only rough.", "These are the figures of the magnetic order that is given, and can change much with that order. The plasma energy and colour can be far off if the moments are false.", "The lowest plasmon is taken as the first energy at which ε₁ rises through zero with an ε₂ under 2, or under 5 if that zero is sharp. The strongest peak of energy loss can lie far higher. Over 8 eV ε₁ often grazes zero, so the plasmon can be many eV wide, and another zero could have counted. Its energy hasn't been tested against measurement.", "The remaining notes are on the crystal's structure and ground state.", "r²SCAN puts the magnetic metals Cr, Fe and Co too low in energy beside many of their compounds, so one that has been made can seem unstable, most of all where that element is among its competing phases.", "r²SCAN can give a metal moments that are too large, or that the real one lacks, and can choose the wrong order."], "structure": {"cell": {"a": 3.586}, "sites": [["Co", "3c", 0, 0.5, 0.5], ["Al", "1a", 0, 0, 0]], "relaxed_in": "r²SCAN", "starting_structure": "a calculated one from the Open Quantum Materials Database"}, "values": {"unscreened_plasma_energy_of_free_electrons_eV": 4.56, "lowest_plasmon_eV": 19.26, "interband_onset_eV": null, "reflectance_percent": {"450 nm": 55, "550 nm": 49, "633 nm": 60, "650 nm": 61}, "permittivity_at_633_nm": {"ε1": -7.0, "ε2": 16}, "dip_in_reflectance": {"wavelength_nm": 540, "reflectance_percent": 48}, "interband_ε2": {"0.5 eV": 26, "0.75 eV": 62, "1 eV": 60, "1.25 eV": 37, "1.5 eV": 30, "2 eV": 15, "3 eV": 10, "5 eV": 6.9}, "plasmonic_quality_−ε1/ε2_at_633_nm": 0.43, "colour_CIELAB": {"L*": 77, "a*": 7, "b*": -2, "C*": 8}, "sunlight_absorbed_by_an_opaque_piece_percent": 38, "daylight_through_a_10_nm_film_percent": 30, "absorption_of_a_small_sphere_in_water_um2_per_um3": {"400 to 700 nm": 19, "700 to 1350 nm": 4.1}, "mean_interband_ε2_from_800_to_2500_nm": 45}, "ground_state": {"method": "r²SCAN", "program": "dft", "energy_above_hull_meV_per_atom": 107, "magnetic_order": "ferromagnetic"}, "notes_on_the_results": {"notes": ["The mean ε₁ first rises through zero at 0.56 eV, but with an ε₂ of 43 that is too damped to count as a plasmon. The lowest zero that is sharp, or has little loss, is the plasmon at 19.26 eV.", "Up to 8 eV, the mean ε₂ of the transitions between bands has local peaks of 67 at 0.9 eV, 18 at 2.5 eV and 9.4 at 5.6 eV. It is already over 1 at 0.3 eV, the lowest energy that is looked at, so no onset is given. A clear window, in which it stays under 1 just above the plasmon, is looked for only where the plasmon lies under 5 eV.", "Between 0.5 and 5 eV, a small sphere of it in water absorbs with its most prominent peak at 4.48 eV, where its cross-section for each volume is 59 μm² per μm³ and ε is −0.66 + 6.9i. The sphere's plasmon needs ε₁ near −3.5 and a small ε₂.", "The remaining notes are on the crystal's structure and ground state.", "Another structure of this formula, one built by analogy with a form of Fe₃Al, in space group Fm-3m, lies 63 meV per atom below the crystal."]}, "run_times": {"this_property": ["r²SCAN single point with independent-particle optics (4 atoms, 4,394 k-points, 62 bands, k·p interpolation between the k-points, spin-polarised): 2.3 min on 4 vCPUs (Intel Xeon)."]}}